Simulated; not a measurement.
{"subject": "Diffusion of one Ru adatom at an A step (with a square microfacet), with Mn in every third site of its edge, of Ru(0001)", "series": ["Ru adatoms at an A step (with a square microfacet) of Ru(0001), with a solute in its edge, in which the solute changes"], "substrate": "The cell has MnRu₁₀₇ and one adatom, in 8.07 × 19.12 Å at 90°, and is 24.5 Å high. It was cut from the hcp crystal (a = 2.691 Å in PBEsol, and r²SCAN+rVV10's c/a of 1.577), with close-packed rows along x, and its lowest 54 atoms are held. The slab is the vicinal (1 0 -1 8) face, whose straight steps have no kinks and lie only four or five rows apart. The added element's arrangement is a chosen model, and wasn't compared with others, such as mixed, clustered or misfitted ones. The clean slab was relaxed in each semilocal method, also from one random shake, which found nothing lower by over 0.02 eV. No other reconstruction was tried, whatever the real face does.", "method": {"PBEsol": "Plane-wave PAW in the DFT code, with a cutoff of 420 eV (the middle of a smooth one), 4 × 2 k-points shifted off Γ, Gaussian smearing of 0.15 eV extrapolated to zero, and a dipole correction. Spin is collinear, with a free moment. Each site and saddle is converged to 0.03 eV/Å on DFT's own forces, and each saddle's DFT curvature along its path is negative or nearly zero, unless a doubt says otherwise. Forces had an SCF tolerance of 1e-6 eV an atom, which is looser than the default. Each energy had the default, and the program's search for lower electronic states. In a magnetic slab that search keeps the order of the slab's moments.", "r²SCAN+rVV10": "Converged in the same way at its own lattice constant (+0.2%), with a cutoff of 510 eV. PBEsol's points didn't give its barriers, so it had a search of its own, from those paths.", "RPBE": "Converged in the same way at its own lattice constant (+1.6%), with a cutoff of 420 eV. PBEsol's points didn't give its barriers, so it had a search of its own, from those paths.", "search": "The learned potential PET-OMat-S v1.0.0, corrected to this case's 66 PBEsol points, proposed the structures. From 30 unlike places it found 12 sites and traced 10 paths between sites, and 6 exchanges with one surface atom, of which DFT followed the lowest if it came within about 0.6 eV of the hops. Every energy here is DFT's, but which sites a saddle joins, and the stability of each point in other directions, rest on that corrected potential.", "left_out": "The energies have no zero-point or thermal part, and no spin–orbit coupling. The cell is neutral, and the surface has no defects but those named."}, "known_errors": ["Against 5 measured barriers along steps, r²SCAN+rVV10's median error is 35% (0.27 eV), and against 10 measured Ehrlich–Schwoebel barriers it is 0.15 eV (120% of their mean size), with 0.68 eV the worst. PBEsol's are 39% and 136%, and RPBE's 30% and 98%. Always guessing the median measured value would err by 18% and 0.05 eV (44%), so both miss our marks. It was noticed afterwards that one measured descent probably counts from a trap at the step's brink. Counted so, r²SCAN+rVV10's median error falls to 0.10 eV (85%), which still misses. Real steps have kinks, at which descent can be easier. On flat faces, mostly of metals, r²SCAN+rVV10's barriers have a median error of 26% against 87 measurements, which misses our mark of 20%.", "Against 26 measured adsorption energies of metal atoms, nearly all on metals, r²SCAN+rVV10's median error is 26% (0.53 eV; always guessing the measured median gives 15%), and it binds too strongly in 21. That misses our mark of 10%.", "A harder search from other starts, begun on another potential, was made for 7 random cases of this sort (1 slower one had not ended, and may do worse). It changed none of 27 barriers by over 0.03 eV, and 1 more had a value in only one of the searches. Rearranged structures are only met by chance, and it met one over 0.1 eV below the usual search's lowest in none of those cases.", "In 4 random cases at steps, one more layer with a finer k-mesh and more vacuum changed barriers by a mean of 0.02 eV (4% of their mean size) and at most 0.05 eV, and adsorption energies by a mean of 0.01 eV (1% or less of their mean size) and at most 0.01 eV. It changed one case's Ehrlich–Schwoebel barriers by more, from +0.09 to -0.06 eV by a hop, and from -0.07 to -0.16 by exchange. Wider terraces weren't tried. "], "meanings": "An adsorption energy is from the clean slab and the free atom, and is negative where the atom binds. The terrace's hop runs along the step, between the first and second rows behind the edge's own. A barrier for descending counts from the lowest site at the brink, or from the terrace's if the brink has none. An Ehrlich–Schwoebel barrier is the descent's saddle less that of the terrace's hop. In an exchange the adatom takes the place of an atom of the edge, and pushes it out to the step's foot. Exchange on the terrace and along the foot isn't covered, though on some (100) faces it is the terrace's easier move.", "doubts": ["Some of these results are doubtful; see the notes after them."], "energies_eV": {"barrier for hopping along the step's foot": {"PBEsol": 1.413, "r²SCAN+rVV10": 1.26, "RPBE": 1.304}, "barrier for descending by a hop": {"PBEsol": 0.955, "r²SCAN+rVV10": 0.89, "RPBE": 0.883}, "barrier for descending by exchange": {"PBEsol": 0.389, "r²SCAN+rVV10": 0.433, "RPBE": 0.478}, "energy at the step's foot, from the terrace": {"PBEsol": -1.185, "r²SCAN+rVV10": -1.121, "RPBE": -0.952}, "adsorption energy at the step's foot": {"PBEsol": -7.417, "r²SCAN+rVV10": -6.37, "RPBE": -5.735}}, "agreement_between_methods": ["The barrier for hopping along the step's foot spans 0.153 eV among these 3 methods, or 12% of their mean size.", "They disagree on the sign of the Ehrlich–Schwoebel barrier, by exchange.", "The adsorption energy at the step's foot spans 1.682 eV among these 3 methods, or 26% of their mean size.", "Of descent by a hop and descent by exchange, descent by exchange is lower in PBEsol, r²SCAN+rVV10 and RPBE."], "rates_per_second": {"about": "At 25, 100, 250 and 400 °C, for crossing one copy of that saddle from the site that its barrier counts from, by transition-state theory with no tunnelling or recrossing. Every method takes PBEsol's prefactors, which treat the adatom alone, on a held slab, as a quantum harmonic oscillator. The prefactors haven't been checked against measurements, and an error of 0.1 eV in a barrier changes a rate 49-fold at 25 °C and 5.6-fold at 400 °C.", "hopping on the terrace": {"prefactor": "3.5e12, 3.5e12, 3.5e12, 3.5e12 (from vibrations of 3.6, 3.6 and 6.7 THz at the site, and 4.0 and 6.2 THz across the saddle)", "PBEsol": "8.6e-1, 2.9e2, 2.3e5, 9.0e6", "r²SCAN+rVV10": "2.0e2, 2.3e4, 5.1e6, 1.0e8", "RPBE": "1.9e0, 5.5e2, 3.5e5, 1.3e7", "fastest_over_slowest": "2.3e2, 78, 22, 11"}, "hopping along the step's foot": {"prefactor": "5.0e12, 4.9e12, 4.9e12, 4.9e12 (from vibrations of 3.9, 4.0 and 6.2 THz at the site, and 3.1 and 6.4 THz across the saddle)", "PBEsol": "6.5e-12, 4.1e-7, 1.2e-1, 1.3e2", "r²SCAN+rVV10": "2.5e-9, 4.7e-5, 3.6e0, 1.8e3", "RPBE": "4.5e-10, 1.2e-5, 1.3e0, 8.4e2", "fastest_over_slowest": "3.9e2, 1.2e2, 30, 14"}, "descending by a hop": {"prefactor": "2.3e12, 2.3e12, 2.3e12, 2.3e12 (from vibrations of 3.0, 3.4 and 6.5 THz at the site, and 4.3 and 6.7 THz across the saddle)", "PBEsol": "1.7e-4, 2.9e-1, 1.5e3, 1.6e5", "r²SCAN+rVV10": "2.1e-3, 2.2e0, 6.1e3, 5.0e5", "RPBE": "2.7e-3, 2.7e0, 7.2e3, 5.6e5", "fastest_over_slowest": "16, 9.4, 4.9, 3.5"}, "descending by exchange": {"prefactor": "3.5e12, 3.5e12, 3.5e12, 3.5e12 (assumed to be that for hopping on the terrace, so these rates may be tenfold off or more)", "PBEsol": "9.3e5, 1.9e7, 6.2e8, 4.2e9", "r²SCAN+rVV10": "1.7e5, 5.0e6, 2.3e8, 2.0e9", "RPBE": "2.9e4, 1.2e6, 8.6e7, 9.2e8", "fastest_over_slowest": "32, 16, 7.2, 4.6"}}, "sites_and_saddles_in_PBEsol": {"terrace site": {"nearest_neighbours_A": "3 Ru at 2.35", "distance_beyond_the_edge's_row_A": -2.99, "height_over_the_edge's_row_A": 1.74, "most_displaced_atom_of_the_slab": "Ru, by 0.14 Å", "adatom's_Bader_charge_e": -0.07, "adatom's_Hirshfeld_moment_muB_along_the_top_layer's": 0.06, "change_in_the_work_function_eV": -0.28, "atoms_around_the_adatom_A": "Ru 0.00 0.00 0.00; Ru 0.00 -1.28 -1.97; Ru -1.45 1.20 -1.42; Ru 1.45 1.20 -1.42; Ru -2.70 -1.13 -1.99; Ru 2.70 -1.13 -1.99; Mn 0.00 3.42 -1.02; Ru 0.00 0.85 -3.67"}, "saddle on the terrace": {"nearest_neighbours_A": "2 Ru at 2.30, 1 Ru at 2.64", "distance_beyond_the_edge's_row_A": -3.46, "height_over_the_edge's_row_A": 1.76, "most_displaced_atom_of_the_slab": "Ru, by 0.26 Å", "adatom's_Bader_charge_e": -0.07, "adatom's_Hirshfeld_moment_muB_along_the_top_layer's": -0.17, "change_in_the_work_function_eV": -0.23, "adatom's_rough_share_of_the_motion_along_the_path": 0.89, "atoms_around_the_adatom_A": "Ru 0.00 0.00 0.00; Ru 0.54 1.79 -1.33; Ru -1.00 -0.83 -1.90; Ru 1.77 -0.72 -1.83; Ru -2.28 1.62 -1.38; Ru 3.14 1.61 -1.40; Ru 0.40 -2.96 -2.43; Ru -0.91 1.30 -3.57; Ru -0.93 3.83 -0.95; Ru -3.66 -0.67 -1.93"}, "site at the brink": {"energy_over_the_terrace_site_eV": 0.186, "nearest_neighbours_A": "1 Mn at 2.24, 1 Ru at 2.35, 1 Ru at 2.38", "distance_beyond_the_edge's_row_A": -0.56, "height_over_the_edge's_row_A": 1.62, "most_displaced_atom_of_the_slab": "Mn, by 0.17 Å", "adatom's_Bader_charge_e": -0.19, "adatom's_Hirshfeld_moment_muB_along_the_top_layer's": -0.23, "change_in_the_work_function_eV": -0.2, "atoms_around_the_adatom_A": "Ru 0.00 0.00 0.00; Mn -1.31 1.06 -1.48; Ru 1.57 1.03 -1.42; Ru 0.15 -1.40 -1.92; Ru -2.54 -1.23 -1.91; Ru 0.15 0.72 -3.55; Ru 2.86 -1.24 -1.92"}, "saddle of the descent by a hop": {"energy_over_the_terrace_site_eV": 1.141, "nearest_neighbours_A": "1 Mn at 2.03, 1 Ru at 2.31", "distance_beyond_the_edge's_row_A": 0.78, "height_over_the_edge's_row_A": 1.3, "most_displaced_atom_of_the_slab": "Mn, by 0.22 Å", "adatom's_Bader_charge_e": -0.08, "adatom's_Hirshfeld_moment_muB_along_the_top_layer's": 0.0, "change_in_the_work_function_eV": -0.19, "adatom's_rough_share_of_the_motion_along_the_path": 0.93, "atoms_around_the_adatom_A": "Ru 0.00 0.00 0.00; Mn 1.19 -0.48 -1.58; Ru -1.79 -0.40 -1.41; Ru -0.30 -2.54 -1.86; Ru 1.05 1.64 -2.97; Ru -0.31 -0.63 -3.53; Ru -1.67 1.65 -3.01; Ru 3.71 -0.47 -1.44; Ru 2.40 -2.63 -1.92"}, "saddle of the descent by exchange": {"energy_over_the_terrace_site_eV": 0.575, "nearest_neighbours_A": "1 Mn at 2.15, 1 Ru at 2.43, 1 Ru at 2.59, 1 Ru at 2.63", "distance_beyond_the_edge's_row_A": -0.43, "height_over_the_edge's_row_A": 1.06, "most_displaced_atom_of_the_slab": "Mn, by 1.30 Å, with its neighbours 1 Ru at 2.15, 1 Ru at 2.27, 1 Ru at 2.38 Å", "adatom's_Bader_charge_e": -0.18, "adatom's_Hirshfeld_moment_muB_along_the_top_layer's": -0.5, "change_in_the_work_function_eV": -0.08, "atoms_around_the_adatom_A": "Ru 0.00 0.00 0.00; Mn -0.94 1.78 -0.75; Ru 1.14 -1.61 -1.43; Ru -1.58 -1.52 -1.37; Ru 2.39 0.65 -0.88; Ru -3.01 0.63 -0.88; Ru 1.09 0.48 -3.03; Ru -1.57 0.48 -3.00; Ru -0.19 2.84 -2.62; Ru -0.23 -1.80 -3.57"}, "site at the step's foot": {"energy_over_the_terrace_site_eV": -1.185, "nearest_neighbours_A": "2 Ru at 2.45, 2 Ru at 2.56, 1 Ru at 2.62", "distance_beyond_the_edge's_row_A": 2.27, "height_over_the_edge's_row_A": -0.06, "most_displaced_atom_of_the_slab": "Ru, by 0.07 Å", "adatom's_Bader_charge_e": -0.04, "adatom's_Hirshfeld_moment_muB_along_the_top_layer's": 0.0, "change_in_the_work_function_eV": -0.07, "atoms_around_the_adatom_A": "Ru 0.00 0.00 0.00; Ru -1.41 -0.14 -2.00; Ru 1.41 -0.14 -2.00; Ru 1.30 -2.17 -0.43; Ru -1.30 -2.17 -0.43; Ru 0.00 2.13 -1.52; Ru 0.00 -2.43 -2.56; Ru 2.70 2.14 -1.57; Ru -2.70 2.14 -1.57; Ru 0.00 1.09 -3.93"}, "saddle along the step's foot": {"energy_over_the_terrace_site_eV": 0.229, "nearest_neighbours_A": "1 Mn at 2.09, 1 Ru at 2.35", "distance_beyond_the_edge's_row_A": 1.99, "height_over_the_edge's_row_A": 0.2, "most_displaced_atom_of_the_slab": "Mn, by 0.15 Å", "adatom's_Bader_charge_e": -0.11, "adatom's_Hirshfeld_moment_muB_along_the_top_layer's": -0.05, "change_in_the_work_function_eV": -0.05, "adatom's_rough_share_of_the_motion_along_the_path": 0.96, "atoms_around_the_adatom_A": "Ru 0.00 0.00 0.00; Mn 0.00 -1.96 -0.73; Ru 0.00 0.23 -2.34; Ru 2.62 -1.85 -0.62; Ru -2.62 -1.85 -0.62; Ru 1.34 2.45 -1.76; Ru -1.34 2.45 -1.76; Ru 2.67 0.24 -2.21; Ru -2.67 0.24 -2.21; Ru 1.34 -2.08 -2.76; Ru -1.34 -2.08 -2.76"}}, "clean_surface": {"work_function_eV": {"PBEsol": 4.82, "r²SCAN+rVV10": 4.77, "RPBE": 4.51}, "largest_Hirshfeld_moment_of_an_atom_muB": {"PBEsol": 3.35, "r²SCAN+rVV10": 4.17, "RPBE": 3.8}}, "free_atom": {"moment_muB": {"PBEsol": 4.0, "r²SCAN+rVV10": 4.0, "RPBE": 4.0}}, "notes_on_the_results": {"doubts": ["The separate search in r²SCAN+rVV10 gave a lower barrier for hopping on the terrace. Its saddle isn't quite PBEsol's, so the difference may be a missed path's, and not the functional's.", "For the saddle of the descent by exchange and clean slab, the program warned in r²SCAN+rVV10 that it couldn't confirm the electronic state as the lowest."]}, "run_times": ["r²SCAN+rVV10 relaxation of a bulk metal in the DFT code (2 atoms): 12 s on 8 vCPUs (AMD EPYC).", "r²SCAN+rVV10 relaxation of a clean slab (108 atoms): 8,947 s on 16 vCPUs (AMD EPYC).", "PBEsol relaxation of a bulk metal in the DFT code (2 atoms): 8 s on 8 vCPUs (AMD EPYC).", "PBEsol relaxation of a clean slab, 2 runs (108 atoms): 291 to 763 s each on 16 vCPUs (AMD EPYC).", "search for sites and paths on the learned potential PET-OMat-S v1.0.0 (109 atoms): 624 s on 8 vCPUs (AMD EPYC).", "PBEsol single points that steer the search in the DFT code, 13 runs (109 atoms): 473 to 1,636 s each on 16 vCPUs (AMD EPYC).", "search for sites and paths on the learned potential PET-OMat-S v1.0.0, corrected to the DFT points so far, 19 runs (109 atoms): 265 to 956 s each on 8 vCPUs (AMD EPYC, Intel Xeon).", "PBEsol points that settle a minimum, and its search for lower states, in the DFT code, 4 runs (109 atoms): 761 to 1,389 s each on 16 vCPUs (AMD EPYC).", "PBEsol points that settle a saddle, and its search for lower states, in the DFT code, 8 runs (109 atoms): 1,123 to 4,959 s each on 16 vCPUs (AMD EPYC).", "PBEsol single point of a clean slab, with the search for lower states, in the DFT code (108 atoms): 1,454 s on 16 vCPUs (AMD EPYC).", "PBEsol states of a free atom in the DFT code (1 atoms): 14 s on 8 vCPUs (AMD EPYC).", "PBEsol single points for the adatom's vibrations in the DFT code, 6 runs (109 atoms): 429 to 1,178 s each on 16 vCPUs (AMD EPYC).", "r²SCAN+rVV10 single point of a clean slab, with the search for lower states, in the DFT code (108 atoms): 220 s on one H100.", "r²SCAN+rVV10 states of a free atom in the DFT code (1 atoms): 43 s on 8 vCPUs (AMD EPYC).", "r²SCAN+rVV10 points that settle a minimum, and its search for lower states, in the DFT code, 3 runs (109 atoms): 2,346 to 8,905 s each on 32 vCPUs (AMD EPYC, Intel Xeon).", "r²SCAN+rVV10 points that settle a saddle, and its search for lower states, in the DFT code, 7 runs (109 atoms): 1,471 to 10,938 s each on 32 vCPUs (AMD EPYC, Intel Xeon).", "r²SCAN+rVV10 single points that steer the search in the DFT code, 7 runs (109 atoms): 91 to 133 s each on one H100.", "r²SCAN+rVV10 single points that steer the search in the DFT code (109 atoms): 2,822 s on 16 vCPUs (AMD EPYC).", "r²SCAN+rVV10 points that settle a saddle, and its search for lower states, in the DFT code, 6 runs (109 atoms): 133 to 525 s each on one H100.", "r²SCAN+rVV10 points that settle a minimum, and its search for lower states, in the DFT code (109 atoms): 276 s on one H100.", "RPBE relaxation of a bulk metal in the DFT code (2 atoms): 8 s on 8 vCPUs (AMD EPYC).", "RPBE relaxation of a clean slab, 2 runs (108 atoms): 322 to 1,073 s each on 16 vCPUs (AMD EPYC).", "RPBE single point of a clean slab, with the search for lower states, in the DFT code (108 atoms): 1,670 s on 16 vCPUs (AMD EPYC).", "RPBE states of a free atom in the DFT code (1 atoms): 16 s on 8 vCPUs (AMD EPYC).", "RPBE points that settle a minimum, and its search for lower states, in the DFT code, 4 runs (109 atoms): 915 to 1,569 s each on 16 vCPUs (AMD EPYC, Intel Xeon).", "RPBE points that settle a saddle, and its search for lower states, in the DFT code, 11 runs (109 atoms): 971 to 5,426 s each on 16 vCPUs (AMD EPYC, Intel Xeon).", "RPBE single points that steer the search in the DFT code, 8 runs (109 atoms): 510 to 1,756 s each on 16 vCPUs (AMD EPYC, Intel Xeon).", "search for sites and paths on the learned potential PET-OMat-S v1.0.0, corrected to the DFT points so far (109 atoms): 410 s on 16 vCPUs (AMD EPYC).", "RPBE points that settle a saddle, and its search for lower states, in the DFT code, 2 runs (109 atoms): 64 to 74 s each on one H100.", "RPBE single points that steer the search in the DFT code (109 atoms): 26 s on one H100."]}